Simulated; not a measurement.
{"formula": "Hf3Zn3N", "space_group": "Fd-3m", "property": "surface energy and work function", "of": {"face": "(1 0 0)", "terminations": ["4 Hf, with Hf at 0.76 Å beneath it as cut", "Hf, with 2 Zn at 0.21 Å beneath it as cut"]}, "method": {"name": "r²SCAN on a slab", "program": "dft", "known_error": "In our r²SCAN tests, work functions were 0.2 eV too low on average and up to 0.7 (37 faces of 16 crystals), and five elements' mean surface energies within 21% of measurement; compounds' are untested."}, "notes": ["The surface stress is rough: in our test on one face of a metal, it went from 0.8 to 1.9 N/m with the mesh and the thickness.", "The cut breaks 28.1 Hf–Zn (2.85 to 3.09 Å), 16.8 Hf–Hf (3.15 to 3.17 Å), 11.2 Zn–Zn (2.57 to 2.75 Å) and 5.6 Hf–N (2.24 Å) bonds per nm², for the two new faces together.", "The slab's two sides differ, so its energy and stress are their means, and any pair of numbers is in the order of the terminations.", "The slab is bare and stoichiometric. A learned potential (PET-OMat) chose its cut and starting positions, from which r²SCAN relaxed it, with its middle held. A reconstruction may have been missed, and no other thickness was tried.", "The values leave out spin–orbit coupling."], "values": {"mean_surface_energy_J_per_m2": 2.11, "work_function_eV": [3.66, 3.9], "mean_tensile_surface_stress_averaged_over_directions_N_per_m": 1.7, "outer_atoms_move_out_from_slab_middle_A": [{"Hf": -0.07}, {"Hf": -0.17}]}, "structure": {"origin_choice": 2, "cell": {"a": 11.941}, "sites": [["Hf", "48f", 0.4385, 0.125, 0.125], ["Zn", "16c", 0, 0, 0], ["Zn", "32e", 0.2065, 0.2065, 0.2065], ["N", "16d", 0.5, 0.5, 0.5]], "relaxed_in": "r²SCAN", "starting_structure": "a calculated one from the Materials Project", "slab": {"atoms": 56, "thickness_A": 11.9, "surface_cell": {"a": 8.44, "b": 8.44, "gamma": 90.0}}}, "ground_state": {"method": "r²SCAN", "program": "dft", "energy_above_hull_meV_per_atom": 0, "magnetic_order": "none"}, "notes_on_the_results": {"notes": ["Another cut of this face gives 2.22 J/m², as the mean of its two sides."]}, "run_times": {"this_property": ["The learned potential PET-OMat, first guess at the structure, which DFT may not use (28 atoms): 9 s on 4 vCPUs (Intel Xeon).", "The learned potential PET-OMat, screening and relaxations of candidate slabs, 3 runs (at most 112 atoms): from 47 s (1 face) to 2.5 min (6 faces) on 16 vCPUs (Intel Xeon), summing to 4.9 min.", "r²SCAN relaxation in a fixed cell (56 atoms, 25 k-points, cell with vacuum, 6 steps): 6 s on one H100 GPU.", "r²SCAN relaxation in a fixed cell, 3 runs (cell with vacuum): from 1.9 min (56 atoms, 25 k-points, 5 steps) to 5.4 min (84 atoms, 20 k-points, 6 steps) on 16 vCPUs (AMD EPYC), summing to 9.3 min.", "r²SCAN single point, 6 runs: from 99 s (56 atoms, 49 k-points, cell with vacuum) to 4.3 min (28 atoms, 560 k-points) on 16 vCPUs (AMD EPYC), summing to 15 min.", "r²SCAN single point (28 atoms, 539 k-points): 7.3 min on 4 vCPUs (Intel Xeon Platinum 8488C).", "r²SCAN relaxation in a fixed cell, 2 runs (cell with vacuum, 7 steps): 3.7 min (56 atoms, 25 k-points) and 4.1 min (84 atoms, 20 k-points) on 16 vCPUs (AMD EPYC).", "r²SCAN single point, 2 runs (cell with vacuum): 2.6 min (56 atoms, 49 k-points) and 3.2 min (84 atoms, 35 k-points) on 16 vCPUs (AMD EPYC).", "Together these used 12 vCPU-hours and 6 s of an H100.", "These runs were for 6 cuts of its faces together."]}}